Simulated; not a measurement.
{"formula": "PrNi2Sb2", "space_group": "I4/mmm", "property": "plasma frequency and Fermi velocity", "method": {"name": "r²SCAN", "program": "Our DFT code and BoltzTraP2 26.3.1", "known_error": "In our tests on 28 metals, its plasma frequencies missed the measured ones by 13% in the median and were mostly too high, most of all in the magnets Fe and FeSn, at 1.7 and 2.6 times the measured."}, "notes": ["BoltzTraP2 interpolated the bands from 180 irreducible k-points. The sums over the Fermi surface are at 300 K, without spin–orbit coupling. The plasma frequency is Drude's, unscreened. All electrons are taken to have one mean free path λ, which isn't calculated. Correlations that make electrons heavier are left out.", "The remaining notes are on the crystal's structure and ground state.", "A real form can lie above another if it is made at high pressure or temperature. DFT can also misrank two forms, as r²SCAN puts rutile above anatase, and hcp Co above bcc.", "Pr is calculated as trivalent, with its 4f electrons held in the core, so their moment and levels are left out. Its PAW file is pslibrary's, regenerated with an added f projector that was set by agreement with VASP.", "The ground state's values with spin–orbit coupling are our DFT code's without it, plus the changes that VASP finds in r²SCAN, since our DFT code can't add it with our PAW files that hold 4f electrons in the core."], "caution": "The crystal's structure or ground state is in some doubt; see the notes after the results.", "structure": {"cell": {"a": 4.362, "c": 10.641}, "sites": [["Pr", "2a", 0, 0, 0], ["Ni", "4d", 0, 0.5, 0.25], ["Sb", "4e", 0, 0, 0.3627]], "relaxed_in": "r²SCAN", "starting_structure": "a calculated one from the Materials Project"}, "values": {"plasma_frequency_eV": 4.33, "rms_fermi_velocity_1e5_m_per_s": 6.43, "resistivity_times_mean_free_path_1e-16_ohm_m2": 17.4, "lowest_plasma_frequency_eV": 4.21, "highest_plasma_frequency_eV": 4.56, "resistivity_times_mean_free_path_along_best_axis_1e-16_ohm_m2": 15.7, "resistivity_times_mean_free_path_along_worst_axis_1e-16_ohm_m2": 18.3}, "ground_state": {"method": "r²SCAN", "program": "our DFT code", "energy_above_hull_meV_per_atom": 40, "magnetic_order_without_4f_moments": "none"}, "notes_on_the_results": {"notes": ["The plasma frequency is 4.21 eV in the ab plane and 4.56 along c, with a root mean square of 4.33. On their own k-mesh, these sums have 0.35 states per eV and atom at the Fermi level.", "The resistivity times λ is 18.3 × 10⁻¹⁶ Ω m² in the ab plane and 15.7 along c, with a harmonic mean of 17.4.", "The remaining notes are on the crystal's structure and ground state.", "The crystal lies 40 meV per atom above another structure of this formula, one from the Materials Project in space group P4/nmm."]}, "run_times": {"this_property": ["Our DFT code, r²SCAN single point with band energies, 3 runs (5 atoms, 512 k-points): from 11 s (bands at 89 k-points) to 24 s (bands at 320 k-points) on 4 vCPUs (AMD EPYC), summing to 50 s.", "BoltzTraP2, band interpolation and Boltzmann transport, 2 runs (5 atoms, 4 bands): 4 s (180 irreducible k-points) and 5 s (89 irreducible k-points) on 4 vCPUs (AMD EPYC).", "Together these used 3.9 vCPU-minutes."]}}